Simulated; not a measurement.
{"formula": "CeNi2Al3", "space_group": "P6/mmm", "property": "Bader charges", "method": {"name": "r²SCAN, with Bader's analysis of the density", "program": "our DFT code", "known_error": "In our tests on over 100 crystals, our DFT code's and VASP's mean charges of an element differed by 0.01 e in the median, and by about 0.3 e at most, in perchlorates, where our DFT code's match a calculation with all the electrons."}, "notes": ["A Bader charge is not an oxidation state: in a salt it's usually smaller, and in an alloy it also counts how the atoms share the space.", "Our own script averages the atoms' charges, and gives any maximum of the density on a bond between two like atoms of a non-metal or metalloid to those atoms.", "Electrons between the atoms, as in an electride, count as an atom's unless the density has a maximum there.", "The remaining notes are on the crystal's structure and ground state.", "r²SCAN leaves the 4f electron of trivalent Ce at the Fermi level, which can make an insulator a metal. A partly filled 4f shell has several states in r²SCAN, and a calculation can end in one that is up to 0.1 eV per atom above the lowest.", "r²SCAN can give a metal moments that are too large, or that the real one lacks, and can choose the wrong order."], "values": {"mean_charges_e": {"Ce": 1.39, "Ni": -1.95, "Al": 0.84}, "mean_basin_volumes_Å3": {"Ce": 20.2, "Ni": 20.4, "Al": 11.9}}, "structure": {"cell": {"a": 5.267, "c": 4.023}, "sites": [["Ce", "1a", 0, 0, 0], ["Ni", "2c", "1/3", "2/3", 0], ["Al", "3g", 0.5, 0, 0.5]], "relaxed_in": "r²SCAN", "starting_structure": "a calculated one from the Materials Project"}, "ground_state": {"method": "r²SCAN", "program": "our DFT code", "energy_above_hull_meV_per_atom": 13, "magnetic_order": "antiferromagnetic"}, "notes_on_the_results": {"notes": ["The remaining notes are on the crystal's structure and ground state.", "The crystal lies 13 meV per atom above another structure of this formula, one built by analogy with a form of LaNi₂Al₃, in space group Cmcm."]}, "run_times": {"this_property": ["Our DFT code, r²SCAN single point with Bader charges (12 atoms, 600 k-points, spin-polarised): 1.7 min on 16 vCPUs (AMD EPYC)."]}}